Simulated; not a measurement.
{"formula": "BaIrAl6", "space_group": "P4/mmm", "property": "plasma frequency and Fermi velocity", "method": {"name": "r²SCAN", "program": "The DFT code and BoltzTraP2 26.3.1", "known_error": "In our tests on 28 metals, its plasma frequencies missed the measured ones by 13% in the median and were mostly too high, most of all in the magnets Fe and FeSn, at 1.7 and 2.6 times the measured."}, "notes": ["BoltzTraP2 interpolated the bands from 126 irreducible k-points. The sums over the Fermi surface are at 300 K, without spin–orbit coupling. The plasma frequency is Drude's, unscreened. All electrons are taken to have one mean free path λ, which isn't calculated. Correlations that make electrons heavier are left out."], "values": {"plasma_frequency_eV": 4.74, "rms_fermi_velocity_1e5_m_per_s": 6.98, "resistivity_times_mean_free_path_1e-16_ohm_m2": 16.0, "lowest_plasma_frequency_eV": 3.3, "highest_plasma_frequency_eV": 5.31, "resistivity_times_mean_free_path_along_best_axis_1e-16_ohm_m2": 12.9, "resistivity_times_mean_free_path_along_worst_axis_1e-16_ohm_m2": 31.0}, "structure": {"cell": {"a": 4.366, "c": 8.619}, "sites": [["Ba", "1a", 0, 0, 0], ["Ir", "1b", 0, 0, 0.5], ["Al", "2h", 0.5, 0.5, 0.1545], ["Al", "4i", 0, 0.5, 0.3438]], "relaxed_in": "r²SCAN", "starting_structure": "a calculated one from the Alexandria database"}, "ground_state": {"method": "r²SCAN", "program": "dft", "energy_above_hull_meV_per_atom": 78, "magnetic_order": "none"}, "notes_on_the_results": {"notes": ["The plasma frequency is 5.31 eV in the ab plane and 3.30 along c, with a root mean square of 4.74. On their own k-mesh, these sums have 0.36 states per eV and atom at the Fermi level.", "The resistivity times λ is 12.9 × 10⁻¹⁶ Ω m² in the ab plane and 31.0 along c, with a harmonic mean of 16.0."]}, "run_times": {"this_property": ["r²SCAN single point with band energies, 2 runs (8 atoms, 294 k-points): 10 s (bands at 56 k-points) and 10 s (bands at 126 k-points) on 4 vCPUs (AMD EPYC).", "r²SCAN single point with band energies (8 atoms, 294 k-points, bands at 320 k-points): 9 s on 16 vCPUs (AMD EPYC).", "BoltzTraP2, band interpolation and Boltzmann transport, 2 runs (8 atoms, 4 bands): 5 s (56 irreducible k-points) and 6 s (126 irreducible k-points) on 4 vCPUs (Intel Xeon).", "Together these used 4.5 vCPU-minutes."]}}